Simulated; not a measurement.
{"formula": "Ba2CrNpS6", "space_group": "C2/m", "property": "Mössbauer parameters", "of": {"nucleus": "237Np"}, "method": {"name": "r²SCAN", "program": "dft", "known_error": "In our tests its isomer shifts missed 6 measured ones by 6 mm/s on average, of a range of 92."}, "notes": ["The parameters are for atoms at rest. They are calculated with harder PAW data than usual. Velocities are for the γ ray of 59.54 keV. The coupling is eQVzz, for the ground level's tabulated quadrupole moment Q of +3886 mb (Stone, IAEA, INDC(NDS)-0833, 2021).", "The isomer shift is against NpAl₂, from the density at the nucleus by a straight line that is fitted to the measured shifts of 6 sites. So few sites, of which only one is in a metal, make the known error itself unsure. The one of Np(VI) was missed by 16 mm/s when it was left out of the fit. We haven't compared this nucleus's calculated couplings with measured ones.", "Spin–orbit coupling is left out, which can move the gradients at and beside Np. In our tests it moved some heavy elements' by next to nothing, and Bi's in Bi₂Se₃ by over half.", "The gradients are those of the magnetic state, whose order, uneven filling of the orbitals or slight distortion can give a site a gradient or an asymmetry that the structure's symmetry forbids.", "The remaining notes are on the crystal's structure and ground state.", "A partly filled 5f shell has several states in r²SCAN, and a calculation can end in one that is up to 0.1 eV per atom above the lowest, with another gap and another ranking of the magnetic orders.", "The ground state's moments on neptunium are the spins alone, without the orbital moments that spin–orbit coupling brings. The real moments on neptunium, and their order, may be quite different, or they may vanish.", "r²SCAN puts the filled 5f levels of neptunium too high and the empty ones too low, so the real gap may be much wider than r²SCAN's.", "The ground state's two gaps alone don't show whether spin–orbit coupling has inverted the bands.", "With spin–orbit coupling a gap in r²SCAN is usually too narrow, unless the bands are inverted, so it needn't be nearer the real one than the gap without.", "r²SCAN can choose the wrong magnetic order, or give one to a crystal that really has none."], "structure": {"cell": {"a": 12.062, "b": 6.944, "c": 7.096, "beta": 125.63}, "sites": [["Ba", "4i", 0.2528, 0, 0.7563], ["Cr", "2a", 0, 0, 0], ["Np", "2d", 0, 0.5, 0.5], ["S", "4i", 0.2425, 0, 0.2998], ["S", "8j", 0.0323, 0.2412, 0.7929]], "relaxed_in": "r²SCAN", "starting_structure": "a calculated one from the Alexandria database"}, "values": {"sites": {"Np": {"isomer_shift_mm_per_s": -18, "quadrupole_coupling_mm_per_s": null}}}, "ground_state": {"method": "r²SCAN", "program": "dft", "energy_above_hull_meV_per_atom": 61, "magnetic_order": "antiferromagnetic"}, "notes_on_the_results": {"notes": ["At Np the calculation gives a quadrupole coupling eQVzz of +14.98 mm/s, from Vzz = +7.65 at 31° to its shortest bond (to S) and η = 0.18, with Vzz in 10²¹ V/m².", "No quadrupole coupling is given as a value, since the f shell may be partly filled, and this calculation can't be relied on for which of its orbitals are filled.", "No hyperfine field is given, since at Np it usually comes mostly from the 5f electrons' orbital moment, which needs spin–orbit coupling."]}, "run_times": {"this_property": ["r²SCAN single point with electric field gradients (20 atoms, 192 k-points, spin-polarised, 800 eV cutoff): 11 min on 32 vCPUs (Intel Xeon)."]}}